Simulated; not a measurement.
{"formula": "Bi6TeO12", "space_group": "R-3", "property": "band gap under pressure", "method": {"name": "r²SCAN, from cells of slightly less and more volume with the shape and atoms relaxed, at 0 K", "program": "dft", "known_error": "In our tests of r²SCAN on nine mostly stiff crystals without moments, the gap's dE/d ln V was on average 1.0 eV from the measured one and its dE/dP 7 meV per GPa, though a soft crystal's error per GPa can be many times that."}, "notes": ["The slopes leave out spin–orbit coupling, which can change them.", "The remaining notes are on the crystal's structure and ground state.", "With spin–orbit coupling a gap in r²SCAN is usually too narrow, so it needn't be nearer the real one than the gap without."], "values": {"gap_slope_with_pressure_meV_per_GPa": null, "gap_slope_with_log_volume_eV": 2.33, "least_direct_gap_slope_with_log_volume_eV": 1.91, "hydrostatic_bulk_modulus_GPa": null}, "structure": {"cell": {"a": 10.501, "c": 9.341}, "sites": [["Bi", "18f", 0.0459, 0.236, 0.6573], ["Te", "3a", 0, 0, 0], ["O", "18f", 0.0413, 0.1704, 0.8846], ["O", "18f", 0.0386, 0.1999, 0.3895]], "relaxed_in": "r²SCAN", "starting_structure": "a calculated one from the Open Quantum Materials Database"}, "ground_state": {"method": "r²SCAN", "program": "dft", "energy_above_hull_meV_per_atom": 12, "band_gap_eV": 2.91, "band_gap_with_spin_orbit_eV": 2.69, "magnetic_order": "none"}, "notes_on_the_results": {"notes": ["With 2% less and more volume (steps of 0.02 in ln V), and the shape and atoms relaxed, the pressure changes by +1.51 and −1.19 GPa, which is a bulk modulus of 67.4 GPa. Each 1% of volume changes a by 0.44% and c by 0.13%. Since layers, chains and molecules are too easily squeezed without dispersion forces, that modulus can't be trusted, and nor can a slope per GPa, so neither counts as a result.", "The r²SCAN gap changes by −43 meV when squeezed and by +50 meV when stretched, so dE/d ln V is 2.33 eV and dE/dP is −34.7 meV per GPa.", "The least direct gap changes by −35 meV when squeezed and by +42 meV when stretched, so its dE/d ln V is 1.91 eV and its dE/dP is −28.3 meV per GPa.", "The remaining notes are on the crystal's structure and ground state.", "Without spin–orbit coupling, a wide gap in r²SCAN of an oxide of Bi is typically within about 10% of the measured edge of absorption."]}, "run_times": {"this_property": ["r²SCAN relaxation in a fixed cell, 5 runs (19 atoms, 144 k-points): from 11 s (1 step) to 48 s (7 steps) on 16 vCPUs, summing to 2.4 min.", "r²SCAN single point with band energies, 3 runs (19 atoms, 54 k-points): from 7 s to 9 s (both of those: bands at 43 k-points) on 16 vCPUs, summing to 24 s.", "Together these used 45 vCPU-minutes."]}}